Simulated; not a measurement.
{"guest": "Zn", "face": "Pd(111)", "about": "Zn in place of Pd, from the face inwards. That bears on whether it gathers at the face of a growing film of Pd, or is buried in it.", "method": "Plane-wave PAW DFT in VASP 6.6.1, with its usual datasets at 450 eV. rev-vdW-DF2 made the structures, from the proposals of the learned potential PET-MAD. RPBE, BEEF-vdW and r²SCAN+rVV10 are single points on those, with all lengths scaled to each one's own lattice. The face is an ideal one, in a small cell with no other defect, and energies are electronic unless they say otherwise. The slab is Pd54, 11.3 Å thick with its lowest 18 atoms held, in a cell of 0.60 nm² by 24.8 Å. Its k-mesh is 3×3 for structures and 4×4 shifted for energies, which are extrapolated from a Gaussian smearing of 0.2 eV, and have a dipole correction. The slab's runs have no spin, and each state was tested for a magnet from one start in rev-vdW-DF2. Against rev-vdW-DF2's, lengths are +1.8% in RPBE, +1.8% in BEEF-vdW, -0.3% in r²SCAN+rVV10. The guest is counted from solid Zn, and the atom that it replaces from solid Pd.", "search": "One Pd atom was replaced in each of 3 of its planes. At each site, PET-MAD relaxed 32 starts up to 1.5 Å off the site, and DFT the lowest one or two that stayed within 2.4 Å of it and left the other atoms on theirs. Any structure in which whole planes of the film had slid was set aside, even if lower, since these values are for the unfaulted film. The guest may be lower between the atoms, on top of the face, or where a neighbour has filled the site, none of which is sought here, and nor is any barrier.", "known_errors": ["Our check against measurements, mostly quoted ones, had only lone atoms in pure metals, with no halogen and only two on a lattice site. It added the interstitials' zero-point energies. For the deepest H's energy against the enthalpy of solution in the bulk, in 14 cases (H), rev-vdW-DF2 was off by a mean 0.11 eV (24% of their mean size), and by 21% in the changes between them, which met our mark. The first figure is 42% in RPBE, 52% in BEEF-vdW and 23% in r²SCAN+rVV10. For the face's state against the deepest, beside the enthalpy of segregation, in 15 cases (C, S, Si and H), rev-vdW-DF2 was off by a mean 0.29 eV (23% of their mean size), and by 56% in the changes between them, which missed our mark. The first figure is 25% in RPBE, 25% in BEEF-vdW and 30% in r²SCAN+rVV10. Those on a lattice site were off by 0.70 eV (50%) and 0.75 eV (79%), against measurements that we had marked beforehand as weak.", "In random samples, the differences between a case's states and tops moved by a mean 0.01 eV (1% of their mean size) and at most 0.10 eV, in 174 cases, with two more k-points each way in rev-vdW-DF2. Lone atoms' formation energies then moved by a mean 0.01 eV (1% of their mean size) and at most 0.14 eV, in 171 cases. The Bader charges' grid wasn't tested.", "Our DFT code, a second code with its own datasets, differed on the energies between states and tops by a mean 0.02 eV (1% of their mean size) and at most 0.14 eV, in 122 cases, and in r²SCAN+rVV10 by a mean 0.02 eV (1% of their mean size) and at most 0.15 eV, in 122 cases. It didn't repeat the formation energies.", "On lattice sites, a larger slab moved those differences in rev-vdW-DF2 by a mean 0.11 eV (13% of their mean size) and at most 0.53 eV, in 18 cases, and the formation energies by a mean 0.09 eV (5% of their mean size) and at most 0.59 eV, in 20 cases.", "Between the atoms, a larger slab moved those differences in rev-vdW-DF2 by a mean 0.08 eV (4% of their mean size) and at most 0.37 eV, in 9 cases, and the formation energies by a mean 0.05 eV (4% of their mean size) and at most 0.20 eV, in 9 cases.", "With three times the starts, on the same potential, 1 of 119 states and 1 of 15 tops were new or over 0.05 eV lower."], "sites": [{"site_under_the_outermost_atoms_Å": 0.0, "the_guest_lies": "in the site", "formation_energy_eV": {"rev-vdW-DF2": -1.52, "RPBE": -1.44, "BEEF-vdW": -1.5, "r²SCAN+rVV10": -1.57, "range": "0.13 eV, 9% of their mean size", "signs": "agree"}, "energy_over_that_at_4.5_Å_eV": {"rev-vdW-DF2": -0.04, "RPBE": 0.04, "BEEF-vdW": -0.01, "r²SCAN+rVV10": 0.02, "range": "0.08 eV, of values near zero", "signs": "differ"}, "in_rev-vdW-DF2": {"move_off_the_site_Å": 0.06, "height_over_the_clean_face's_outermost_atoms_Å": -0.06, "nearest_neighbours_Å": {"Pd": [2.7, 2.7, 2.7, 2.74, 2.74, 2.74, 2.74, 2.74, 2.74]}, "bader_charge_e": 0.47, "largest_move_of_a_film_atom_Å": 0.03, "it_and_its_neighbours_Å": "Zn 0.00 0.00 -0.06; Pd 0.00 -1.59 -2.24; Pd 1.38 0.80 -2.24; Pd -1.38 0.80 -2.24; Pd 2.74 0.00 0.00; Pd 1.37 2.37 0.00; Pd 1.37 -2.37 0.00; Pd -1.37 2.37 0.00; Pd -2.74 0.00 0.00; Pd -1.37 -2.37 0.00"}}, {"site_under_the_outermost_atoms_Å": 2.3, "the_guest_lies": "in the site", "formation_energy_eV": {"rev-vdW-DF2": -1.57, "RPBE": -1.56, "BEEF-vdW": -1.58, "r²SCAN+rVV10": -1.69, "range": "0.13 eV, 8% of their mean size", "signs": "agree"}, "energy_over_that_at_4.5_Å_eV": {"rev-vdW-DF2": -0.1, "RPBE": -0.09, "BEEF-vdW": -0.08, "r²SCAN+rVV10": -0.1, "range": "0.02 eV, of values near zero", "signs": "agree"}, "in_rev-vdW-DF2": {"move_off_the_site_Å": 0.04, "height_over_the_clean_face's_outermost_atoms_Å": -2.22, "nearest_neighbours_Å": {"Pd": [2.7, 2.7, 2.7, 2.74, 2.74, 2.74, 2.74, 2.74, 2.74, 2.76, 2.76, 2.76]}, "bader_charge_e": 0.57, "largest_move_of_a_film_atom_Å": 0.04, "it_and_its_neighbours_Å": "Zn 0.00 0.00 -2.22; Pd 0.00 1.58 -0.03; Pd 1.37 -0.79 -0.03; Pd -1.37 -0.79 -0.03; Pd -1.37 -2.37 -2.27; Pd -2.74 0.00 -2.27; Pd -1.37 2.37 -2.27; Pd 1.37 -2.37 -2.27; Pd 1.37 2.37 -2.27; Pd 2.74 0.00 -2.27; Pd 0.00 -1.58 -4.49; Pd -1.37 0.79 -4.49; Pd 1.37 0.79 -4.49"}}, {"site_under_the_outermost_atoms_Å": 4.5, "the_guest_lies": "in the site", "formation_energy_eV": {"rev-vdW-DF2": -1.47, "RPBE": -1.47, "BEEF-vdW": -1.49, "r²SCAN+rVV10": -1.59, "range": "0.12 eV, 8% of their mean size", "signs": "agree"}, "in_rev-vdW-DF2": {"move_off_the_site_Å": 0.01, "height_over_the_clean_face's_outermost_atoms_Å": -4.51, "nearest_neighbours_Å": {"Pd": [2.73, 2.73, 2.73, 2.74, 2.74, 2.74, 2.74, 2.74, 2.74, 2.74, 2.74, 2.74]}, "bader_charge_e": 0.55, "largest_move_of_a_film_atom_Å": 0.03, "it_and_its_neighbours_Å": "Zn 0.00 0.00 -4.51; Pd 1.37 -0.79 -2.29; Pd -1.37 -0.79 -2.29; Pd 0.00 1.58 -2.29; Pd 1.37 0.79 -6.75; Pd -1.37 0.79 -6.75; Pd 0.00 -1.58 -6.75; Pd 2.74 0.00 -4.51; Pd 1.37 -2.37 -4.51; Pd 1.37 2.37 -4.51; Pd -1.37 -2.37 -4.51; Pd -2.74 0.00 -4.51; Pd -1.37 2.37 -4.51"}}], "run_times": ["rev-vdW-DF2 single points on a crystal at several volumes in VASP, 2 runs (1 to 2 atoms): 374 to 471 s each on 16 vCPUs (AMD EPYC).", "RPBE single points on a crystal at several volumes in VASP, 2 runs (1 to 2 atoms): 25 to 47 s each on 16 vCPUs (AMD EPYC).", "BEEF-vdW single points on a crystal at several volumes in VASP, 2 runs (1 to 2 atoms): 225 to 263 s each on 16 vCPUs (Intel Xeon).", "r²SCAN+rVV10 single points on a crystal at several volumes in VASP, 2 runs (1 to 2 atoms): 84 to 166 s each on 16 vCPUs (AMD EPYC).", "a search with the learned potential PET-MAD, 4 runs (54 atoms): 36 to 53 s each on 16 vCPUs (AMD EPYC).", "rev-vdW-DF2 relaxation of a slab in VASP, with the learned potential PET-MAD choosing the steps, 5 runs (54 atoms): 638 to 859 s each on 16 vCPUs (AMD EPYC, Intel Xeon).", "rev-vdW-DF2 single point on a slab in VASP, with Bader's charges by critic2, 4 runs (54 atoms): 626 to 965 s each on 16 vCPUs (AMD EPYC).", "RPBE, BEEF-vdW and r²SCAN+rVV10 single points on a slab in VASP, 4 runs (54 atoms): 2,700 to 3,853 s each on 16 vCPUs (AMD EPYC, Intel Xeon).", "rev-vdW-DF2 test for spin in VASP, 4 runs (54 atoms): 1,285 to 2,192 s each on 16 vCPUs (AMD EPYC, Intel Xeon)."]}